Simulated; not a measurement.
{"formula": "Y6C3Cl5", "space_group": "C2/m", "property": "Bader charges", "method": {"name": "r²SCAN, with Bader's analysis of the density", "program": "our DFT code", "known_error": "In our tests on over 100 crystals, our DFT code's and VASP's mean charges of an element differed by 0.01 e in the median, and by about 0.3 e at most, in perchlorates, where our DFT code's match a calculation with all the electrons."}, "notes": ["Sites are numbered by element in the order of the structure's list, and are given only where an element's atoms differ by 0.05 e or more.", "A Bader charge is not an oxidation state: in a salt it's usually smaller, and in an alloy it also counts how the atoms share the space.", "Our own script averages the atoms' charges, and gives any maximum of the density on a bond between two like atoms of a non-metal or metalloid to those atoms.", "Electrons between the atoms, as in an electride, count as an atom's unless the density has a maximum there."], "structure": {"cell": {"a": 16.236, "b": 3.657, "c": 12.618, "beta": 127.42}, "sites": [["Y", "4i", 0.0724, 0, 0.718], ["Y", "4i", 0.1817, 0, 0.044], ["Y", "4i", 0.4563, 0, 0.8413], ["C", "2a", 0, 0, 0], ["C", "4i", 0.3747, 0, 0.1271], ["Cl", "2d", 0, 0.5, 0.5], ["Cl", "4i", 0.1238, 0, 0.3691], ["Cl", "4i", 0.2496, 0, 0.7437]], "relaxed_in": "r²SCAN", "starting_structure": "a calculated one, made by putting other elements into a structure from the Materials Project or the Crystallography Open Database and relaxing it with the learned potential PET-OMat"}, "values": {"mean_charges_e": {"Y": 1.84, "C": -2.34, "Cl": -0.81}, "charges_of_unlike_sites_e": {"Y1": 1.88, "Y2": 1.81, "Y3": 1.85, "Cl1": -0.83, "Cl2": -0.78, "Cl3": -0.83}, "mean_basin_volumes_Å3": {"Y": 14.6, "C": 21.0, "Cl": 29.2}}, "ground_state": {"method": "r²SCAN", "program": "our DFT code", "energy_above_hull_meV_per_atom": 0, "magnetic_order": "none"}, "run_times": {"this_property": ["Our DFT code, r²SCAN single point with Bader charges (14 atoms, 300 k-points): 15 s on 16 vCPUs (Intel Xeon)."]}}